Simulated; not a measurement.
{"material": "MgCu₂ on AlGaN₂(10-10)", "family": "contacts to nitride semiconductors", "design": {"semiconductor": "AlGaN2", "face": "(10-10)", "contact": "MgCu2"}, "name": "MgCu₂ on AlGaN₂(10-10)", "semiconductor": "AlGaN2", "semiconductor_face": "(10-10)", "contact": "MgCu2", "contact_structure": "relaxed from COD 1524810", "contact_space_group": "Fd-3m", "spin": "none, so any magnetic order is left out", "terminating_element": null, "segregated_element": null, "method": "Periodic cells of alternating semiconductor and contact, each with two interfaces and its own orientation of the contact, which takes the strain. The learned potential PET-MAD chose each cell's endings and arrangement. Our DFT code then relaxed all but the semiconductor's middle in r²SCAN (PAW, 480 eV). A barrier joins r²SCAN's Fermi level to the bulk's HSE06 band edges through the electrostatic potential in that middle, with spin–orbit coupling in the valence edge. It is the named face's, and the interface energy is the mean of that face's and the opposite one's. The interface energy is against the bulk semiconductor and the strained contact, whose strain energy is the learned potential's, at the chemical potentials given, which are in the middle of any range that is left free, and against the pure element for any added atoms. That with no reservoir has each cell at the potentials that favour it least, of those that the two crystals allow with the difference between the two mixed elements held as given. A relaxation has settled once its forces are under 0.12 eV/Å and the next step promises under 0.03 eV, or once they are under 0.35 eV/Å and two steps have gained under 0.03 eV.", "check_against_measurements": {"summary": "This method failed its comparison with measurements on such contacts. Against published electron barriers of 13 contacts on GaN and AlN, it was 1.16 eV off (root mean square), though studies of n-type and p-type layers differ by more than that among themselves. Within one study, the difference between two contacts was 1.00 eV off, which is worse than the 0.42 eV of predicting none. AlGaN₂, BN, most compounds and interface energies are unchecked. That comparison came before the search was made to favour stoichiometric faces, and a rerun of most of its cases was still worse than predicting none. The calculated gaps of GaN and AlN are 3.15 and 5.61 eV, against a measured 3.43 (Liu et al., MRS Proceedings) and 6.02 (Physical Review B 82, 075208, 2010). So these values are this method's, and aren't known to be a real contact's.", "properties": {}}, "notes": ["with one cell, the barrier is that of the arrangement found, and another search could give a different one", "this face is nonpolar, but the ordered crystal's two sides differ, so the barrier is one side's, and is rough, as the potential's slope in the semiconductor's middle is followed in a straight line to the face", "every interface is clean and at 0 K; the search lets the outer 3 to 4 Å of each crystal mix, which for a reactive metal can take up most or all of the contact, as that may be only 11 Å thick", "the search is short and can miss the lowest arrangement, and the barriers have no image lowering or band bending", "the k-mesh is shifted to leave out the zone's centre, so states at a band's very edge aren't sampled; a negative barrier means that the Fermi level lies in the band, and its size is rough", "VASP supplied the band edges' small steps from the k-mesh to the true extrema, and the spin–orbit shift", "the two mixed elements' chemical potentials differ as the energies of formation of AlN and GaN do, or as nearly as the contact allows", "in choosing the cells, any more or less N than a stoichiometric face has was priced at whichever end of the semiconductor's range of chemical potentials favours it least", "AlGaN₂ is an ordered crystal, which stands for the alloy with equal parts"], "electron_barrier_eV": 2.55, "hole_barrier_eV": 1.63, "hse06_band_gap_eV": 4.18, "interface_energy_J_per_m2": 1.22, "interface_energy_with_no_reservoir_J_per_m2": 1.32, "values_are": "means over the cells", "cells_without_a_result": 0, "barrier_standard_error_eV": 0.27, "barrier_standard_error_is": "from the 0.27 eV by which such a contact's cells usually scatter", "chemical_potentials_against_the_elements_eV": {"Al": -2.6, "Ga": -0.65, "N": -0.65, "Mg": -0.19, "Cu": -0.1}, "cells": [{"contact_face": "(100)", "contact_strains_percent": [3.6, -4.1], "area_angstrom2": 48.1, "formula": "Al24Cu28Ga27Mg17N51", "electron_barrier_eV": 2.55, "hole_barrier_eV": 1.63, "interface_energy_J_per_m2": 1.22, "rough_electron_barrier_at_the_opposite_face_eV": 2.33, "k_mesh": [6, 4, 1], "largest_force_eV_per_angstrom": 0.092, "relaxation_settled": true, "thickest_mixed_layer_angstrom": 0.0, "contact_atoms": 45, "contact_atoms_over_3.6_angstrom_from_the_semiconductors": 31, "structure_from_the_learned_potential": {"lattice_angstrom": [[0.0, 5.098, 0.0], [-9.436, 0.0, 0.0], [3.814, 2.328, 37.103]], "species": ["Cu", "Cu", "Cu", "Cu", "Mg", "Mg", "Cu", "Cu", "Cu", "Cu", "Mg", "Mg", "Mg", "Ga", "Ga", "Ga", "N", "N", "N", "N", "N", "Al", "N", "Al", "Al", "Ga", "Ga", "Ga", "N", "N", "N", "Al", "N", "Al", "N", "Al", "N", "Ga", "N", "Ga", "N", "Ga", "N", "Al", "N", "Al", "N", "Al", "N", "Ga", "N", "Ga", "N", "Ga", "N", "Al", "N", "Al", "N", "Al", "N", "Ga", "N", "Ga", "N", "Ga", "N", "Al", "N", "Al", "N", "Al", "N", "Ga", "N", "Ga", "N", "Ga", "N", "Al", "N", "Al", "N", "Al", "N", "Ga", "N", "Ga", "N", "Ga", "N", "Al", "Al", "Al", "N", "N", "N", "N", "N", "N", "Ga", "Ga", "Ga", "Al", "Al", "Al", "N", "N", "N", "N", "N", "N", "Ga", "Ga", "Ga", "Mg", "Mg", "Cu", "Cu", "Cu", "Cu", "Mg", "Mg", "Cu", "Cu", "Cu", "Cu", "Mg", "Mg", "Cu", "Cu", "Cu", "Cu", "Mg", "Mg", "Cu", "Cu", "Cu", "Cu", "Mg", "Mg", "Cu", "Cu", "Cu", "Cu", "Mg", "Mg"], "cartesian_positions_angstrom": [[-6.961, 1.848, -14.536], [-2.234, 1.823, -14.512], [-6.906, 4.394, -14.488], [-2.291, 4.376, -14.44], [-4.614, 0.572, -13.876], [-9.297, 0.596, -13.864], [-1.014, 3.139, -12.772], [-8.129, 3.222, -12.763], [-5.75, 2.957, -12.724], [-3.384, 2.865, -12.626], [-6.362, 0.068, -11.456], [-3.077, 5.115, -11.409], [-9.43, 4.889, -11.08], [-4.694, 2.478, -10.529], [-1.643, 2.478, -10.508], [-7.83, 2.497, -10.492], [-4.724, 0.601, -10.404], [-7.852, 0.656, -10.308], [-1.576, 0.637, -10.304], [-4.718, 3.213, -8.714], [-1.576, 3.229, -8.691], [-4.72, 5.117, -8.645], [-7.865, 3.237, -8.682], [-7.844, 5.138, -8.574], [-1.588, 5.13, -8.57], [-6.282, 2.541, -7.744], [-3.155, 2.539, -7.742], [-0.004, 2.542, -7.741], [-3.164, 0.583, -7.689], [-6.273, 0.586, -7.688], [-9.436, 0.585, -7.677], [-6.285, 0.01, -5.889], [-6.29, 3.211, -5.927], [-3.15, 0.01, -5.89], [-3.147, 3.21, -5.927], [-9.435, 0.008, -5.883], [-9.437, 3.21, -5.923], [-7.864, 2.55, -4.994], [-7.864, 0.584, -4.994], [-4.718, 2.55, -4.994], [-4.718, 0.584, -4.994], [-1.573, 2.55, -4.994], [-1.573, 0.584, -4.994], [-4.718, 0.012, -3.178], [-4.718, 3.217, -3.178], [-1.573, 0.012, -3.178], [-1.573, 3.217, -3.178], [-7.864, 0.012, -3.178], [-7.864, 3.217, -3.178], [-6.291, 2.55, -2.27], [-6.291, 0.584, -2.27], [-3.145, 2.55, -2.27], [-3.145, 0.584, -2.27], [-9.436, 2.55, -2.27], [-9.436, 0.584, -2.27], [-3.145, 0.012, -0.454], [-3.145, 3.217, -0.454], [-9.436, 0.012, -0.454], [-9.436, 3.217, -0.454], [-6.291, 0.012, -0.454], [-6.291, 3.217, -0.454], [-4.718, 2.55, 0.454], [-4.718, 0.584, 0.454], [-1.573, 2.55, 0.454], [-1.573, 0.584, 0.454], [-7.864, 2.55, 0.454], [-7.864, 0.584, 0.454], [-1.573, 0.012, 2.27], [-1.573, 3.217, 2.27], [-7.864, 0.012, 2.27], [-7.864, 3.217, 2.27], [-4.718, 0.012, 2.27], [-4.718, 3.217, 2.27], [-3.145, 2.55, 3.178], [-3.145, 0.584, 3.178], [-9.436, 2.55, 3.178], [-9.436, 0.584, 3.178], [-6.291, 2.55, 3.178], [-6.291, 0.584, 3.178], [-9.436, 0.012, 4.994], [-9.436, 3.217, 4.994], [-6.291, 0.012, 4.994], [-6.291, 3.217, 4.994], [-3.145, 0.012, 4.994], [-3.145, 3.217, 4.994], [-1.571, 2.552, 5.901], [-1.569, 0.59, 5.885], [-7.863, 2.554, 5.914], [-7.864, 0.586, 5.914], [-4.719, 2.552, 5.9], [-4.722, 0.59, 5.885], [-4.732, 5.115, 7.685], [-1.558, 5.115, 7.685], [-7.863, 5.119, 7.738], [-4.72, 3.22, 7.726], [-1.57, 3.22, 7.726], [-7.863, 3.218, 7.745], [-3.145, 0.598, 8.53], [-6.274, 0.591, 8.625], [-0.017, 0.591, 8.626], [-3.145, 2.552, 8.624], [-6.284, 2.552, 8.643], [-0.005, 2.552, 8.643], [-3.145, 5.117, 10.292], [-6.236, 5.133, 10.46], [-0.053, 5.133, 10.462], [-3.145, 3.232, 10.469], [-6.277, 3.235, 10.493], [-0.012, 3.235, 10.494], [-7.863, 0.633, 11.21], [-4.633, 0.598, 11.302], [-1.658, 0.598, 11.301], [-7.863, 2.548, 11.348], [-4.72, 2.529, 11.407], [-1.569, 2.529, 11.407], [-3.143, 0.328, 12.845], [-7.857, 0.2, 13.13], [-6.656, 2.859, 13.76], [-9.063, 2.858, 13.762], [-1.946, 2.897, 13.874], [-4.338, 2.895, 13.877], [-0.824, 0.32, 14.815], [-5.457, 0.319, 14.819], [-7.858, 1.57, 15.512], [-7.858, 4.127, 15.539], [-3.141, 4.17, 15.57], [-3.141, 1.59, 15.568], [-5.507, 2.865, 16.441], [-0.773, 2.867, 16.438], [-4.318, 0.327, 17.355], [-9.03, 0.319, 17.321], [-1.962, 0.328, 17.351], [-6.684, 0.318, 17.325], [-3.141, 2.878, 18.213], [-7.858, 2.868, 18.211], [-0.771, 1.602, 19.07], [-5.511, 1.597, 19.081], [-0.771, 4.152, 19.078], [-5.51, 4.147, 19.086], [-3.138, 0.332, 19.94], [-7.86, 0.321, 19.94], [-1.968, 2.879, 20.795], [-6.691, 2.863, 20.827], [-9.029, 2.866, 20.814], [-4.312, 2.874, 20.808], [-0.773, 0.333, 21.742], [-5.502, 0.362, 21.731]]}, "structure_relaxed_in_r2scan": {"lattice_angstrom": [[0.0, 5.098, 0.0], [-9.436, 0.0, 0.0], [3.794, 2.304, 37.141]], "species": ["Cu", "Cu", "Cu", "Cu", "Mg", "Mg", "Cu", "Cu", "Cu", "Cu", "Mg", "Mg", "Mg", "Ga", "Ga", "Ga", "N", "N", "N", "N", "N", "Al", "N", "Al", "Al", "Ga", "Ga", "Ga", "N", "N", "N", "Al", "N", "Al", "N", "Al", "N", "Ga", "N", "Ga", "N", "Ga", "N", "Al", "N", "Al", "N", "Al", "N", "Ga", "N", "Ga", "N", "Ga", "N", "Al", "N", "Al", "N", "Al", "N", "Ga", "N", "Ga", "N", "Ga", "N", "Al", "N", "Al", "N", "Al", "N", "Ga", "N", "Ga", "N", "Ga", "N", "Al", "N", "Al", "N", "Al", "N", "Ga", "N", "Ga", "N", "Ga", "N", "Al", "Al", "Al", "N", "N", "N", "N", "N", "N", "Ga", "Ga", "Ga", "Al", "Al", "Al", "N", "N", "N", "N", "N", "N", "Ga", "Ga", "Ga", "Mg", "Mg", "Cu", "Cu", "Cu", "Cu", "Mg", "Mg", "Cu", "Cu", "Cu", "Cu", "Mg", "Mg", "Cu", "Cu", "Cu", "Cu", "Mg", "Mg", "Cu", "Cu", "Cu", "Cu", "Mg", "Mg", "Cu", "Cu", "Cu", "Cu", "Mg", "Mg"], "cartesian_positions_angstrom": [[-6.95, 1.858, -14.559], [-2.226, 1.836, -14.526], [-6.894, 4.414, -14.496], [-2.283, 4.386, -14.443], [-4.606, 0.598, -13.846], [-9.285, 0.621, -13.843], [-1.008, 3.148, -12.775], [-8.124, 3.231, -12.782], [-5.752, 2.962, -12.732], [-3.378, 2.871, -12.633], [-6.359, 0.045, -11.422], [-3.081, 5.096, -11.371], [-9.435, 4.897, -11.068], [-4.694, 2.472, -10.55], [-1.663, 2.486, -10.519], [-7.822, 2.496, -10.51], [-4.727, 0.598, -10.387], [-7.856, 0.66, -10.294], [-1.578, 0.649, -10.287], [-4.719, 3.208, -8.715], [-1.576, 3.231, -8.687], [-4.723, 5.113, -8.638], [-7.865, 3.236, -8.684], [-7.848, 5.138, -8.571], [-1.588, 5.133, -8.565], [-6.283, 2.542, -7.755], [-3.155, 2.542, -7.751], [-0.003, 2.543, -7.753], [-3.166, 0.588, -7.68], [-6.275, 0.59, -7.679], [-9.436, 0.591, -7.667], [-6.286, 0.009, -5.892], [-6.29, 3.21, -5.923], [-3.151, 0.009, -5.892], [-3.147, 3.21, -5.922], [-9.436, 0.008, -5.885], [-9.437, 3.21, -5.92], [-7.864, 2.55, -4.994], [-7.864, 0.584, -4.994], [-4.718, 2.55, -4.994], [-4.718, 0.584, -4.994], [-1.573, 2.55, -4.994], [-1.573, 0.584, -4.994], [-4.718, 0.012, -3.178], [-4.718, 3.217, -3.178], [-1.573, 0.012, -3.178], [-1.573, 3.217, -3.178], [-7.864, 0.012, -3.178], [-7.864, 3.217, -3.178], [-6.291, 2.55, -2.27], [-6.291, 0.584, -2.27], [-3.145, 2.55, -2.27], [-3.145, 0.584, -2.27], [-9.436, 2.55, -2.27], [-9.436, 0.584, -2.27], [-3.145, 0.012, -0.454], [-3.145, 3.217, -0.454], [-9.436, 0.012, -0.454], [-9.436, 3.217, -0.454], [-6.291, 0.012, -0.454], [-6.291, 3.217, -0.454], [-4.718, 2.55, 0.454], [-4.718, 0.584, 0.454], [-1.573, 2.55, 0.454], [-1.573, 0.584, 0.454], [-7.864, 2.55, 0.454], [-7.864, 0.584, 0.454], [-1.573, 0.012, 2.27], [-1.573, 3.217, 2.27], [-7.864, 0.012, 2.27], [-7.864, 3.217, 2.27], [-4.718, 0.012, 2.27], [-4.718, 3.217, 2.27], [-3.145, 2.55, 3.178], [-3.145, 0.584, 3.178], [-9.436, 2.55, 3.178], [-9.436, 0.584, 3.178], [-6.291, 2.55, 3.178], [-6.291, 0.584, 3.178], [-9.436, 0.012, 4.994], [-9.436, 3.217, 4.994], [-6.291, 0.012, 4.994], [-6.291, 3.217, 4.994], [-3.145, 0.012, 4.994], [-3.145, 3.217, 4.994], [-1.572, 2.552, 5.905], [-1.569, 0.592, 5.876], [-7.863, 2.553, 5.916], [-7.863, 0.588, 5.905], [-4.719, 2.552, 5.906], [-4.722, 0.592, 5.877], [-4.73, 5.115, 7.682], [-1.559, 5.115, 7.682], [-7.862, 5.119, 7.736], [-4.719, 3.22, 7.724], [-1.569, 3.221, 7.724], [-7.862, 3.22, 7.739], [-3.144, 0.603, 8.518], [-6.273, 0.596, 8.608], [-0.015, 0.596, 8.607], [-3.143, 2.554, 8.637], [-6.285, 2.552, 8.649], [-0.003, 2.552, 8.648], [-3.143, 5.121, 10.285], [-6.234, 5.14, 10.45], [-0.053, 5.14, 10.45], [-3.141, 3.237, 10.471], [-6.276, 3.242, 10.481], [-0.008, 3.242, 10.478], [-7.861, 0.641, 11.185], [-4.632, 0.61, 11.276], [-1.654, 0.61, 11.274], [-7.861, 2.56, 11.368], [-4.725, 2.54, 11.425], [-1.555, 2.54, 11.428], [-3.143, 0.341, 12.826], [-7.861, 0.193, 13.107], [-6.656, 2.85, 13.764], [-9.065, 2.851, 13.759], [-1.947, 2.906, 13.886], [-4.335, 2.904, 13.89], [-0.834, 0.325, 14.779], [-5.451, 0.323, 14.786], [-7.858, 1.562, 15.523], [-7.86, 4.124, 15.544], [-3.142, 4.175, 15.598], [-3.143, 1.593, 15.593], [-5.519, 2.863, 16.436], [-0.765, 2.865, 16.427], [-4.323, 0.325, 17.378], [-9.035, 0.313, 17.335], [-1.961, 0.326, 17.375], [-6.689, 0.309, 17.339], [-3.146, 2.873, 18.207], [-7.86, 2.858, 18.207], [-0.768, 1.592, 19.09], [-5.522, 1.587, 19.099], [-0.769, 4.141, 19.098], [-5.518, 4.14, 19.105], [-3.139, 0.322, 19.959], [-7.867, 0.31, 19.956], [-1.974, 2.862, 20.813], [-6.698, 2.852, 20.852], [-9.033, 2.851, 20.842], [-4.32, 2.862, 20.822], [-0.78, 0.327, 21.788], [-5.509, 0.357, 21.765]]}}], "notes_on_the_results": {"notes": ["the search could add or remove atoms at the chemical potentials given, as if from a reservoir, and the interface energy includes what that gained; had the two crystals been their only source, with pure elements left over or the alloy's proportions shifted, the same cells would give 1.32 J/m², or less if those elements reacted in turn"]}, "run_times": ["structure search with the learned potential PET-MAD (147 atoms): 697 s on 16 vCPUs (AMD EPYC).", "r²SCAN relaxation in our DFT code (147 atoms): 193 s on 16 vCPUs (AMD EPYC).", "r²SCAN single point in our DFT code (147 atoms): 869 s on 16 vCPUs (AMD EPYC)."]}